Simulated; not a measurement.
{"formula": "Sr4HfO6", "space_group": "R-3c", "property": "band gap under pressure", "method": {"name": "r²SCAN, from cells of slightly less and more volume with the shape and atoms relaxed, at 0 K", "program": "dft", "known_error": "In our tests of r²SCAN on nine mostly stiff crystals without moments, the gap's dE/d ln V was on average 1.0 eV from the measured one and its dE/dP 7 meV per GPa, though a soft crystal's error per GPa can be many times that."}, "notes": ["The slopes leave out spin–orbit coupling, which can change them.", "The remaining notes are on the crystal's structure and ground state.", "The gap in r²SCAN is typically 20 to 30% too narrow, by our tests."], "caution": "Some of these results are doubtful; see the notes after them.", "values": {"gap_slope_with_pressure_meV_per_GPa": 7.8, "gap_slope_with_log_volume_eV": -0.74, "least_direct_gap_slope_with_log_volume_eV": null, "hydrostatic_bulk_modulus_GPa": 95.3}, "structure": {"cell": {"a": 9.924, "c": 12.12}, "sites": [["Sr", "6a", 0, 0, 0.25], ["Sr", "18e", 0.3572, 0, 0.25], ["Hf", "6b", 0, 0, 0], ["O", "36f", 0.0271, 0.1838, 0.3984]], "relaxed_in": "r²SCAN", "starting_structure": "a calculated one from the Alexandria database"}, "ground_state": {"method": "r²SCAN", "program": "dft", "energy_above_hull_meV_per_atom": 66, "band_gap_eV": 4.33, "band_gap_with_spin_orbit_eV": 4.29, "magnetic_order": "none"}, "notes_on_the_results": {"notes": ["With 2% less and more volume (steps of 0.02 in ln V), and the shape and atoms relaxed, the pressure changes by +1.99 and −1.82 GPa, which is a bulk modulus of 95.3 GPa. Each 1% of volume changes a by 0.39% and c by 0.22%.", "The r²SCAN gap changes by +13 meV when squeezed and by −16 meV when stretched, so dE/d ln V is −0.74 eV and dE/dP is 7.8 meV per GPa.", "The least direct gap changes by +14 meV when squeezed and by −68 meV when stretched. Those make no single slope. The squeezed side alone gives a dE/d ln V of −0.71 eV and the stretched side −3.38, and neither counts as a result.", "A slope of under 1 eV in the volume is within the method's error, so even its sign is unsure."]}, "run_times": {"this_property": ["r²SCAN relaxation in a fixed cell, 5 runs (22 atoms, 108 k-points): from 8 s (1 step) to 25 s (3 steps) on 16 vCPUs, summing to 70 s.", "r²SCAN single point with band energies, 3 runs (22 atoms, 32 k-points, bands at 24 k-points): 23 to 30 s each on 4 vCPUs (AMD EPYC), summing to 77 s.", "Together these used 24 vCPU-minutes."]}}